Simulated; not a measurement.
{"formula": "WFeRhIr", "space_group": "I-4m2", "property": "relaxed structure and formation energy", "method": {"name": "r²SCAN", "program": "dft", "known_error": "On magnetic metals in our tests, it missed measured formation enthalpies by 0.08 eV per atom and volumes by 2% on average. Its competing phases and elements may have used any of our builds. Put on one zero, their energies agreed within 0.13 meV per atom in nine of ten, but about one magnetic run in fifty ended in another state."}, "notes": ["A learned potential took the relaxation's first steps, and DFT finished it. No distortion of lower symmetry was looked for, except any that an order of spins or orbitals brings, so the crystal may be unstable against one.", "The values with spin–orbit coupling rest on a further run, with no atom moved and the spins started along c. All the others leave it out.", "The hull is built from a list of measured and predicted phases of these elements, in the same method. Most of those were relaxed by a learned potential and then loosely by DFT, which in a few left the potential's cell as it was.", "In our tests the cohesive energies of 22 transition metals missed by 0.4 eV per atom on average, and a compound carries its elements' errors in proportion.", "The states at the Fermi level are averaged over about 0.1 eV.", "Our list of phases has no other structure of this formula, so none was compared.", "r²SCAN puts the magnetic metals Cr, Fe and Co too low in energy beside many of their compounds, so one that has been made can seem unstable, most of all where that element is among its competing phases. In our tests, the formation energies of CoSb, Co₂P, Zr₂Co, HfCo₂, FeGe, FeSi and Cr₃Si lay about 0.1 to 0.2 eV per atom above measured ones, but those of Pt's alloys with Cr or Fe (CrPt₃, FePt, FePt₃ and Fe₃Pt) lay about as far below.", "r²SCAN can give a metal moments that are too large, or that the real one lacks, and can choose the wrong order."], "structure": {"cell": {"a": 3.869, "c": 7.442}, "sites": [["W", "2a", 0, 0, 0], ["Fe", "2b", 0, 0, 0.5], ["Rh", "2c", 0, 0.5, 0.25], ["Ir", "2d", 0, 0.5, 0.75]], "relaxed_in": "r²SCAN", "before_relaxation": {"source": "a calculated one from the Alexandria database", "space_group": "I-4m2", "cell": {"a": 3.874, "c": 7.526}, "sites": [["W", "2a", 0, 0, 0], ["Fe", "2b", 0, 0, 0.5], ["Rh", "2c", 0, 0.5, 0.25], ["Ir", "2d", 0, 0.5, 0.75]]}}, "values": {"formation_energy_eV_per_atom": -0.222, "energy_above_hull_meV_per_atom": 47, "cohesive_energy_eV_per_atom": 6.52, "band_gap_eV": 0.0, "states_at_fermi_level_per_eV_per_atom": 0.52, "unenhanced_sommerfeld_coefficient_mJ_per_K2_per_mol_of_atoms": 1.23, "density_g_per_cm3": 15.95, "volume_Å3_per_atom": 13.92, "magnetic_order": "ferromagnetic", "kind_of_order_is_decided_in_this_method": true, "net_moment_μB_per_formula_unit": 2.79, "formation_energy_with_spin_orbit_eV_per_atom": -0.219, "band_gap_with_spin_orbit_eV": 0.0, "states_at_fermi_level_with_spin_orbit_per_eV_per_atom": 0.51, "dimensions_of_bonding": 3, "is_polar": false, "nearest_neighbours_Å": {"Fe–Rh": 2.68, "W–Ir": 2.68, "W–Rh": 2.68}, "neighbours": {"W": "4 Rh at 2.68 Å, 4 Ir at 2.68 Å and 4 Fe at 2.74 Å [cuboctahedron]", "Fe": "4 Rh at 2.68 Å, 4 Ir at 2.68 Å and 4 W at 2.74 Å [cuboctahedron]", "Rh": "4 W at 2.68 Å, 4 Fe at 2.68 Å and 4 Ir at 2.74 Å [cuboctahedron]", "Ir": "4 W at 2.68 Å, 4 Fe at 2.68 Å and 4 Rh at 2.74 Å [cuboctahedron]"}, "shortest_distances_of_other_pairs_Å": {"W–W": 3.87, "Fe–Fe": 3.87, "Rh–Rh": 3.87, "Ir–Ir": 3.87}, "lowest_mixture_of_other_formulas": [{"formula": "Fe5Rh3", "space_group": "Cmmm", "share_of_atoms": 0.4, "formation_energy_eV_per_atom": -0.212, "structure_is_from": "Alexandria"}, {"formula": "WIr", "space_group": "Pmma", "share_of_atoms": 0.38, "formation_energy_eV_per_atom": -0.301, "structure_is_from": "the Materials Project"}, {"formula": "W2Rh5Ir", "space_group": "Amm2", "share_of_atoms": 0.16, "formation_energy_eV_per_atom": -0.3, "structure_is_from": "OQMD"}, {"formula": "WIr2", "space_group": "Pnma", "share_of_atoms": 0.06, "formation_energy_eV_per_atom": -0.367, "structure_is_from": "Alexandria"}], "energy_above_that_mixture_meV_per_atom": 47}, "notes_on_the_results": {"notes": ["The formation energy is relative to bcc W, ferromagnetic bcc Fe, fcc Rh and fcc Ir."]}, "run_times": {"relaxation_and_ground_state": ["The learned potential PET-OMat, first guess at the structure, which DFT may not use (4 atoms): 9 s on 4 vCPUs (AMD EPYC).", "r²SCAN single point, 11 runs: from 7 s (4 atoms, 800 k-points, light settings) to 38 s (8 atoms, 810 k-points, spin-polarised) on 4 vCPUs (AMD EPYC), summing to 3.4 min.", "r²SCAN single point, 3 runs (spin-polarised): from 16 s (8 atoms, 500 k-points, light settings) to 48 s (16 atoms, 972 k-points) on 16 vCPUs (AMD EPYC), summing to 81 s.", "r²SCAN relaxation (4 atoms, 800 k-points, spin-polarised, 5 steps): 23 s on 4 vCPUs (AMD EPYC).", "r²SCAN relaxation, 5 runs (spin-polarised): from 12 s (8 atoms, 384 k-points, 4 steps) to 75 s (16 atoms, 972 k-points, 4 steps) on 16 vCPUs (AMD EPYC), summing to 2.5 min.", "r²SCAN single point with band energies (4 atoms, 3,888 k-points, bands at 301 k-points, spin-polarised): 24 s on 16 vCPUs (AMD EPYC).", "r²SCAN single point with density of states (4 atoms, 15×15×15 k-mesh, spin-polarised): 15 s on 16 vCPUs (AMD EPYC).", "r²SCAN+SOC single point with density of states (4 atoms, 15×15×15 k-mesh): 41 s on 16 vCPUs (AMD EPYC).", "Together these used 1.7 vCPU-hours."]}}